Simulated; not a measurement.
{"formula": "La8Cu7O19", "space_group": "C2/c", "property": "a calculation that gave no result", "of": {"calculation": "the electrons' response", "settings": {"functional": "hse06"}}, "method": {"name": "the electrons' response in HSE06, for the crystal as relaxed in r²SCAN", "program": "dft"}, "notes": ["The remaining notes are on the crystal's structure and ground state.", "r²SCAN can choose the wrong magnetic order, or give one to a crystal that really has none."], "caution": "The crystal's structure or ground state is in some doubt; see the notes after the results.", "structure": {"cell": {"a": 13.846, "b": 3.76, "c": 34.525, "beta": 99.69}, "sites": [["La", "8f", 0.0531, 0.0063, 0.4233], ["La", "8f", 0.0635, 0.0302, 0.6824], ["La", "8f", 0.1822, 0.0235, 0.7884], ["La", "8f", 0.1989, 0.4542, 0.1066], ["Cu", "4e", 0, 0.4738, 0.25], ["Cu", "8f", 0.0873, 0.3712, 0.5228], ["Cu", "8f", 0.1202, 0.478, 0.3581], ["Cu", "8f", 0.2347, 0.495, 0.9692], ["O", "4e", 0, 0.9735, 0.25], ["O", "8f", 0.0455, 0.445, 0.1282], ["O", "8f", 0.0487, 0.4736, 0.97], ["O", "8f", 0.062, 0.4758, 0.3036], ["O", "8f", 0.1124, 0.0644, 0.5682], ["O", "8f", 0.1205, 0.0228, 0.8579], ["O", "8f", 0.1623, 0.4628, 0.2306], ["O", "8f", 0.1787, 0.4918, 0.4137], ["O", "8f", 0.2213, 0.0396, 0.6646], ["O", "8f", 0.2364, 0.4944, 0.5276]], "relaxed_in": "r²SCAN", "starting_structure": "a calculated one from the Materials Project"}, "ground_state": {"method": "r²SCAN", "program": "dft", "energy_above_hull_meV_per_atom": 31, "magnetic_order": "antiferromagnetic"}, "notes_on_the_results": {"notes": ["It was stopped before it finished.", "The remaining notes are on the crystal's structure and ground state.", "Without a U, the gap in r²SCAN of a compound with moments on an open d shell can be several times too narrow."]}, "run_times": {"this_calculation": ["HSE06 single point (136 atoms, 9 k-points, spin-polarised): 30 min on 16 vCPUs (AMD EPYC).", "HSE06 DFPT permittivity and Born charges with their ground state, unfinished (136 atoms, 9 k-points, spin-polarised): 20 h on 32 vCPUs (AMD EPYC).", "Together these used 648 vCPU-hours."]}}